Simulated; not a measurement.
{"formula": "Li3Pr2(BO3)3", "space_group": "P2_1/c", "property": "refractive index and optical absorption", "method": {"name": "r²SCAN by independent particles, moved to HSE06's gap, without excitons, local fields, phonons or spin–orbit coupling", "program": "our DFT code", "known_error": "We have no test with 4f electrons held in the core, and in our tests on 54 other crystals with direct gaps over 1.2 eV, it missed the refractive index measured below the gap by 3% on average."}, "notes": ["The 4f electrons of Pr are held in the core, so every transition from or to them is missing, and the real crystal can absorb light below these onsets.", "The onsets share the error of HSE06's gap. In our tests on 19 crystals other than halides to which it gave over 6 eV, HSE06 missed the measured gap, mostly an edge of absorption, by 0.65 eV on average, and was usually too narrow.", "Coordinates of k are in the reciprocal axes of the conventional cell.", "The remaining notes are on the crystal's structure and ground state.", "Pr is calculated as trivalent, with its 4f electrons held in the core, so their moment and levels are left out. Its PAW file is pslibrary's, regenerated with an added f projector that was set by agreement with VASP.", "Pr's filled 4f level can really lie above the anions' bands, and narrow the gap greatly.", "The gap in r²SCAN is usually too narrow, unless a real 4f level lies inside it."], "values": {"refractive_index_at_long_wavelengths": 1.77, "electronic_permittivity": 3.12, "refractive_index_at_589_nm": 1.79, "refractive_index_at_589_nm_by_polarisation": {"along a": 1.74, "along b": 1.81, "perpendicular to the ab plane": 1.81}, "birefringence_at_long_wavelengths": 0.071, "birefringence_at_589_nm": 0.075, "abbe_number": 58, "onset_of_direct_absorption_at_1_per_μm_eV": 6.64, "onset_above_band_gap_eV": 0.22, "onset_of_direct_absorption_at_10_per_μm_eV": 7.47, "direct_absorption_at_589_nm_per_μm": 0, "efficiency_of_an_ideal_solar_cell_0.5_μm_thick_by_direct_absorption_percent": 0.0}, "structure": {"cell": {"a": 5.818, "b": 14.176, "c": 9.401, "beta": 113.14}, "sites": [["Li", "4e", 0.081, 0.2149, 0.2901], ["Li", "4e", 0.0769, 0.6661, 0.0044], ["Li", "4e", 0.446, 0.1107, 0.2919], ["Pr", "4e", 0.1535, 0.0025, 0.8403], ["Pr", "4e", 0.4418, 0.6643, 0.8083], ["B", "4e", 0.116, 0.164, 0.0288], ["B", "4e", 0.2362, 0.0141, 0.4864], ["B", "4e", 0.3861, 0.6771, 0.4833], ["O", "4e", -0.0074, 0.6697, 0.6301], ["O", "4e", 0.1737, 0.5658, 0.8956], ["O", "4e", 0.1666, 0.0752, 0.0936], ["O", "4e", 0.177, 0.2426, 0.1214], ["O", "4e", 0.1888, 0.1017, 0.4184], ["O", "4e", 0.2874, 0.6698, 0.324], ["O", "4e", 0.3471, 0.0061, 0.645], ["O", "4e", 0.4078, 0.7377, 0.0561], ["O", "4e", 0.4546, 0.595, 0.5689]], "relaxed_in": "r²SCAN", "starting_structure": "a measured one from the Crystallography Open Database"}, "ground_state": {"method": "r²SCAN", "program": "our DFT code", "energy_above_hull_meV_per_atom": 1, "magnetic_order_without_4f_moments": "none"}, "notes_on_the_results": {"notes": ["Every transition is moved up by 1.16 eV, which makes the least direct gap 6.43 eV, as in HSE06. That is also its band gap, to within 0.02 eV.", "The transition across r²SCAN's least direct gap, at a point near k = (0.39, 0, −0.54), is weak: its Kane energy 2|p|²/m is 0.10 eV, as a mean over polarisations. The first transition at that point whose mean Kane energy is 1 eV or more lies 1.59 eV higher.", "Some polarisation reaches 1 per μm at 6.44 eV, and at 6.94 eV all of them do, a spread of 0.50 eV. The first polarisation lies perpendicular to the ab plane and the last along a, 89° apart.", "Up to 13 eV, the mean ε₂, smoothed by 0.1 eV, has a peak of 5.0 at 9.2 eV."]}, "run_times": {"this_property": ["Our DFT code, HSE06 single point with band energies (68 atoms, 8 k-points, bands at 9 k-points): 7.3 min on 32 vCPUs (AMD EPYC).", "Our DFT code, r²SCAN single point with independent-particle optics (68 atoms, 24 k-points, 12-point k-mesh for the optics, 397 bands, k·p interpolation between the k-points): 99 s on 16 vCPUs (AMD EPYC).", "Our DFT code, r²SCAN single point with independent-particle optics (68 atoms, 24 k-points, 1 k-point for the optics, 153 empty bands): 43 s on 16 vCPUs (AMD EPYC).", "Together these used 4.5 vCPU-hours."]}}